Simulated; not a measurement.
{"formula": "Li2PbO3", "space_group": "C2/c", "property": "band gap", "method": {"name": "HSE06, without phonons or spin–orbit coupling, but for the values that name the coupling", "program": "dft", "known_error": "In our tests on 150 semiconductors to which it gave 1 to 4 eV, HSE06 missed the measured gap by 0.3 eV on average, and was up to about 1 eV too narrow in ionic ones."}, "notes": ["The change that spin–orbit coupling makes to the gap is from HSE06 made self-consistent with it.", "Coordinates of k are in the reciprocal axes of the conventional cell."], "structure": {"cell": {"a": 5.478, "b": 9.491, "c": 10.162, "beta": 100.23}, "sites": [["Li", "4c", 0.25, 0.25, 0], ["Li", "4e", 0, 0.5849, 0.25], ["Li", "8f", 0.2286, 0.4245, 0.4988], ["Pb", "4e", 0, 0.2488, 0.25], ["Pb", "4e", 0, 0.9162, 0.25], ["O", "8f", 0.121, 0.0819, 0.1287], ["O", "8f", 0.1292, 0.4109, 0.1249], ["O", "8f", 0.131, 0.2463, 0.6285]], "relaxed_in": "r²SCAN", "starting_structure": "a calculated one from the Open Quantum Materials Database"}, "values": {"band_gap_eV": 2.99, "gap_type": "indirect", "valence_top_at": "zone-boundary point k = (0, 1, 0)", "conduction_bottom_at": "Γ", "least_direct_gap_eV": 3.03, "least_direct_gap_at": "Γ", "band_gap_with_spin_orbit_eV": 3.0, "gap_type_with_spin_orbit": "indirect, but nearly direct", "least_direct_gap_with_spin_orbit_eV": 3.03}, "ground_state": {"method": "r²SCAN", "program": "dft", "energy_above_hull_meV_per_atom": 9, "band_gap_eV": 2.13, "band_gap_with_spin_orbit_eV": 2.14, "magnetic_order": "none"}, "notes_on_the_results": {"notes": ["The remaining notes are on the crystal's structure and ground state.", "The crystal lies 9 meV per atom above another structure of this formula, one from the Materials Project in space group C2/c too but with its atoms arranged differently."]}, "run_times": {"this_property": ["HSE06 single point with band energies, 2 runs (24 atoms): 21 s (18 k-points, bands at 1 k-point) and 40 s (45 k-points, bands at 7 k-points) on 16 vCPUs (AMD EPYC).", "HSE06+SOC single point with band energies (24 atoms, 18 k-points, bands at 1 k-point): 2.9 min on 16 vCPUs (AMD EPYC).", "Together these used 63 vCPU-minutes."]}}